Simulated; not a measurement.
{"material": "amorphous Si₆₈Y₂₄Sr₈ oxide", "nominal_atomic_percent": {"O": 64.29, "Si": 24.29, "Sr": 2.86, "Y": 8.57}, "how_its_cells_were_made": "The learned potential PET-MAD-S 1.6 cooled 6 melts of about 98 atoms (starting temperature 3900 to 4500 K) at 85 to 99 K/ps, with its pressure corrected to DFT's, to 45% of their starting temperature, and then to 300 K in a few ps. VASP, in r²SCAN+rVV10 without spin, then relaxed each glass's atoms and volume at 0 K. Springs kept the hot anions from pairing. So fast a quench leaves more disorder than a real glass has, and the composition may really crystallise or unmix.", "cell": "Number 2 of 6. One cell's values scatter about the glass's.", "atoms_in_the_cell": {"O": 63, "Si": 24, "Sr": 3, "Y": 8}, "structure": {"method": "A learned potential's quench, last relaxed in r²SCAN+rVV10 by our DFT code.", "cubic_cell_side_angstrom": 11.189, "positions_angstrom": {"O": [[10.67, 6.5, 1.33], [11.17, 5.48, 8.27], [6.9, 1.75, 10.3], [1.7, 6.69, 2.85], [9.92, 7.31, 9.79], [4.53, 5.87, 9.19], [6.87, 0.89, 3.09], [10.3, 3.91, 4.75], [6.65, 7.19, 3.87], [0.34, 4.33, 2.49], [0.83, 11.07, 6.28], [4.22, 1.72, 10.21], [0.47, 3.27, 10.89], [8.27, 7.06, 1.84], [1.02, 7.84, 8.61], [9.6, 0.49, 2.61], [9.3, 4.6, 9.74], [0.33, 2.42, 7.3], [9.71, 0.64, 7.51], [2.62, 4.12, 9.68], [4.63, 7.66, 5.35], [2.6, 10.68, 10.13], [5.03, 5.09, 4.64], [5.5, 9.81, 3.85], [2.7, 2.93, 1.0], [6.05, 8.42, 1.49], [6.79, 6.27, 6.22], [0.17, 9.55, 10.38], [8.19, 10.76, 9.39], [5.29, 2.26, 1.25], [0.23, 10.02, 3.71], [3.53, 0.56, 2.28], [2.88, 9.43, 4.49], [0.45, 7.11, 6.2], [1.77, 5.38, 0.57], [9.99, 9.25, 8.11], [2.46, 5.88, 7.59], [3.28, 1.2, 5.8], [8.72, 6.23, 7.72], [6.15, 5.66, 1.81], [5.72, 4.01, 10.65], [6.68, 4.61, 8.33], [5.12, 10.46, 10.66], [4.01, 2.94, 3.32], [1.72, 4.19, 4.86], [0.68, 2.06, 3.53], [0.54, 0.59, 9.02], [7.77, 4.4, 4.0], [8.56, 1.95, 4.59], [4.82, 10.16, 6.18], [0.79, 0.47, 0.56], [7.58, 10.92, 0.67], [6.96, 6.35, 10.3], [9.83, 9.12, 1.86], [7.85, 9.94, 6.89], [8.33, 3.92, 6.48], [10.2, 7.4, 3.77], [9.45, 1.53, 10.71], [4.2, 0.23, 8.21], [4.06, 3.83, 7.51], [8.59, 2.73, 1.97], [8.75, 9.89, 4.25], [5.82, 1.34, 6.26]], "Si": [[8.91, 10.49, 7.95], [0.88, 5.77, 1.86], [9.75, 5.91, 8.96], [3.73, 2.11, 1.96], [8.08, 0.66, 10.66], [6.66, 7.14, 2.23], [3.42, 4.89, 8.48], [4.42, 9.23, 4.91], [0.21, 0.82, 7.37], [4.49, 0.53, 6.67], [8.35, 1.51, 2.98], [1.03, 10.95, 10.36], [10.91, 8.52, 9.25], [4.06, 0.12, 9.81], [5.71, 6.49, 5.0], [1.95, 3.91, 11.11], [9.77, 7.55, 2.24], [5.54, 2.42, 10.8], [5.98, 5.29, 9.65], [8.75, 3.56, 4.93], [1.02, 6.56, 7.58], [7.57, 5.18, 7.16], [9.9, 10.14, 3.16], [0.52, 3.62, 4.01]], "Sr": [[8.99, 7.93, 5.79], [6.9, 8.76, 10.41], [8.39, 4.9, 0.71]], "Y": [[10.89, 2.01, 1.38], [10.47, 2.8, 9.12], [5.98, 3.91, 2.97], [1.13, 8.0, 4.36], [3.58, 3.46, 5.5], [6.97, 11.04, 5.16], [1.82, 0.28, 4.36], [5.61, 10.64, 1.76]]}}, "density": {"method": "The volume that VASP's r²SCAN+rVV10 gave after the learned potential's quench.", "known_error": "It was 4% from the measured density (root mean square) in 45 oxide glasses and dense films.", "g_per_cm3": 3.15}, "thermal_conductivity": {"method": "Calculated by the harmonic theory of Allen and Feldman, in r²SCAN+rVV10 without spin, by our plane-wave PAW DFT code. That relaxed the cell's atoms again at its volume, to 0.003 eV/Å, and found its force constants by perturbation theory, at 500 eV and Γ. They were interpolated to 4×4×4 wavevectors, with the long-ranged forces of the Born charges. A mode's diffusivity sums its couplings to the others by the heat flux, and we gave that sum's delta function a Gaussian's standard deviation of 1.4 meV, which is four spacings of the lower half of the modes. The modes have Bose–Einstein statistics, and the structure is frozen at every temperature. Anharmonicity, the long free paths of sound waves, any electrons' heat and a film's interfaces are left out.", "known_error": "It usually reads low, and it failed its check on films. For about 55 bulk oxide glasses at room temperature, it gave a median 0.8 of the measured value, and 0.65 to 1.1 for eight in ten. About a quarter of those were measured as diffusivities, which we multiplied by our own heat capacities. For 19 oxide and nitride films the median was 0.8 too, but that range was 0.5 to 1.6, and it predicted the changes between one laboratory's films no better than assuming none. In–Zn and In–Ga–Zn oxides read 0.45 to 0.75, and no oxide of Hf or Zr could be checked. Other temperatures are nearly unchecked, and the cold values can be much lower still, as Si₃N₄'s was at 100 K.", "at_300_k_w_per_m_k": 0.715, "along_x_y_and_z_at_300_k_w_per_m_k": [0.791, 0.702, 0.652], "by_temperature_w_per_m_k": {"100 K": 0.384, "150 K": 0.514, "200 K": 0.602, "250 K": 0.666, "300 K": 0.715, "400 K": 0.783, "500 K": 0.826, "600 K": 0.854}}, "dielectric_response": {"method": "Perturbation theory in r²SCAN+rVV10 by our DFT code, on a shifted 2×2×2 mesh, with the ions' part from the harmonic modes at Γ. One soft mode can dominate that part in a cell.", "known_error": "These weren't themselves checked against measurements. In 356 oxide cells both constants were a median 2% above those of a method in VASP, whose static constant erred by about 25% against measured oxides. That one was 1.6 to 1.8 times too high for five of nine films with much La or Zr, and only 0.4 to 0.6 of the four highest measured constants, those of Nb₂O₅, SrTa₂O₆, LaLuO₃ and a bismuth borate.", "electronic_dielectric_constant": 2.59, "static_dielectric_constant": 7.11, "mean_born_charges_e": {"O": -1.79, "Si": 3.21, "Sr": 2.45, "Y": 3.53}}, "run_times": ["r²SCAN+rVV10 relaxation, perturbation theory with a field and Allen–Feldman sums in our DFT code (98 atoms): 439 s on 16 vCPUs (AMD EPYC)."]}